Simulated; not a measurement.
{"series": "The hops that limit the travel of guests between the sites in monoclinic HfO2, at the charge +3", "what_changes": "the guest", "about": "These values are gathered from the members' own records, and the series may have further members that aren't given here. A pair of members is compared in the methods that have both. The methods disagree on it if two put it in opposite orders, each by more than any stated margin, and it's otherwise too close to tell if one is within that margin. Signs are counted likewise. A percentage is null where the mean size is within the margin. Agreement between methods doesn't show that they're right.", "quantities": [{"quantity": "the migration volume, in Å³", "methods_and_checks": ["Plane-wave PAW DFT, from supercells' stresses, with each method on its own lattice. This kind missed its check against measurements. The main methods missed five measured migration volumes, all small, by 93% of their mean size on average. Only one was in a host with a gap, germanium, where r²SCAN has the right sign but over twice the size. No saddle's anisotropy was checked. A migration volume can depend on the supercell's size, mostly in oxides and Ge. In r²SCAN a larger supercell changed 13 of 77 migration volumes by over 10% and 0.5 Å³, with a median of 19% among those. Ten of them were among the 32 in oxides, and two among the five in Ge."], "members": [{"member": "an interstitial Al", "r²SCAN": 0.0}, {"member": "an interstitial As"}, {"member": "an interstitial Au"}, {"member": "an interstitial B"}, {"member": "an interstitial Cr"}, {"member": "an interstitial Fe", "note": "By the search, a change of spin on the way could lower the barrier."}, {"member": "an interstitial In", "note": "The atom that moves most is Hf."}, {"member": "an interstitial Mn"}, {"member": "an interstitial N"}]}]}